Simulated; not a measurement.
{"formula": "SrCa7Mn6Fe2O24", "space_group": "Amm2", "property": "electric field gradients and quadrupole couplings", "method": {"name": "r²SCAN+U (U = 1.7 eV on Mn and 2.5 eV on Fe)", "program": "dft", "known_error": "In our tests on 74 crystals, none a known magnet or with a U, 83 quadrupole couplings lay typically 10% from the measured ones, but small ones can be far off, and in four salts with nearly degenerate d orbitals Fe's Mössbauer splittings were mostly 1.6 to 3 times too large."}, "notes": ["The gradients are for atoms at rest. Vzz is the tensor's principal value of largest size. A coupling is the size of eQVzz/h, for the isotope's tabulated quadrupole moment Q (Stone, IAEA, INDC(NDS)-0833, 2021). A site's number counts its element's sites in the structure's order.", "The gradients are those of the magnetic state, whose order, uneven filling of the orbitals or slight distortion can give a site a gradient or an asymmetry that the structure's symmetry forbids. Where it makes a site's atoms differ, the largest is given. An NQR line leaves out the hyperfine field of that order, which would split it.", "The remaining notes are on the crystal's structure and ground state.", "r²SCAN+U can choose the wrong magnetic order, or give one to a crystal that really has none."], "caution": "Some of these results are doubtful; see the notes after them.", "values": {"sites": {"Sr": {"Vzz_1e21_V_per_m2": -4.31, "asymmetry": 0.66, "isotope": "87Sr", "quadrupole_coupling_size_MHz": 31.8, "highest_NQR_line_MHz": 5.1}, "Ca1": {"Vzz_1e21_V_per_m2": -1.57, "asymmetry": 0.76, "isotope": "43Ca", "quadrupole_coupling_size_MHz": 1.55, "highest_NQR_line_MHz": 0.312}, "Ca2": {"Vzz_1e21_V_per_m2": -1.77, "asymmetry": 0.66, "isotope": "43Ca", "quadrupole_coupling_size_MHz": 1.74, "highest_NQR_line_MHz": 0.357}, "Ca3": {"Vzz_1e21_V_per_m2": -2.04, "asymmetry": 0.31, "isotope": "43Ca", "quadrupole_coupling_size_MHz": 2.01, "highest_NQR_line_MHz": 0.426}, "Ca4": {"Vzz_1e21_V_per_m2": -1.86, "asymmetry": 0.3, "isotope": "43Ca", "quadrupole_coupling_size_MHz": 1.84, "highest_NQR_line_MHz": 0.39}, "Ca5": {"Vzz_1e21_V_per_m2": -2.13, "asymmetry": 0.25, "isotope": "43Ca", "quadrupole_coupling_size_MHz": 2.1, "highest_NQR_line_MHz": 0.447}, "Mn1": {"Vzz_1e21_V_per_m2": -0.71, "asymmetry": 0.12, "Vzz_axis": "towards a neighbouring O", "isotope": "55Mn", "quadrupole_coupling_size_MHz": 5.66, "highest_NQR_line_MHz": 1.69}, "Mn2": {"Vzz_1e21_V_per_m2": -1.58, "asymmetry": 0.86, "Vzz_axis": "towards a neighbouring O", "isotope": "55Mn", "quadrupole_coupling_size_MHz": 12.6, "highest_NQR_line_MHz": 3.41}, "Fe": {"Vzz_1e21_V_per_m2": null}, "O1": {"Vzz_1e21_V_per_m2": 11.3, "asymmetry": 0.06, "isotope": "17O", "quadrupole_coupling_size_MHz": 6.97, "highest_NQR_line_MHz": 2.09}, "O2": {"Vzz_1e21_V_per_m2": 12.6, "asymmetry": 0.02, "isotope": "17O", "quadrupole_coupling_size_MHz": 7.82, "highest_NQR_line_MHz": 2.35}, "O3": {"Vzz_1e21_V_per_m2": 10.8, "asymmetry": 0.11, "isotope": "17O", "quadrupole_coupling_size_MHz": 6.68, "highest_NQR_line_MHz": 2.0}, "O4": {"Vzz_1e21_V_per_m2": 13.1, "asymmetry": 0.0, "isotope": "17O", "quadrupole_coupling_size_MHz": 8.13, "highest_NQR_line_MHz": 2.44}, "O5": {"Vzz_1e21_V_per_m2": 10.4, "asymmetry": 0.18, "isotope": "17O", "quadrupole_coupling_size_MHz": 6.41, "highest_NQR_line_MHz": 1.91}, "O6": {"Vzz_1e21_V_per_m2": 10.4, "asymmetry": 0.14, "isotope": "17O", "quadrupole_coupling_size_MHz": 6.44, "highest_NQR_line_MHz": 1.93}, "O7": {"Vzz_1e21_V_per_m2": 11.1, "asymmetry": 0.07, "isotope": "17O", "quadrupole_coupling_size_MHz": 6.85, "highest_NQR_line_MHz": 2.05}, "O8": {"Vzz_1e21_V_per_m2": 11.9, "asymmetry": 0.11, "isotope": "17O", "quadrupole_coupling_size_MHz": 7.36, "highest_NQR_line_MHz": 2.2}, "O9": {"Vzz_1e21_V_per_m2": 11.9, "asymmetry": 0.1, "isotope": "17O", "quadrupole_coupling_size_MHz": 7.37, "highest_NQR_line_MHz": 2.21}, "O10": {"Vzz_1e21_V_per_m2": 10.9, "asymmetry": 0.05, "isotope": "17O", "quadrupole_coupling_size_MHz": 6.75, "highest_NQR_line_MHz": 2.02}}}, "structure": {"cell": {"a": 7.441, "b": 10.585, "c": 10.709}, "sites": [["Sr", "2a", 0, 0, -0.0008], ["Ca", "2a", 0, 0, 0.4951], ["Ca", "2b", 0.5, 0, 0.0045], ["Ca", "2b", 0.5, 0, 0.5028], ["Ca", "4d", 0, 0.2474, 0.2538], ["Ca", "4e", 0.5, 0.2509, 0.2469], ["Mn", "4c", 0.2514, 0, 0.2516], ["Mn", "8f", 0.2512, 0.2489, 0.4999], ["Fe", "4c", 0.2508, 0, 0.7489], ["O", "2a", 0, 0, 0.2221], ["O", "2a", 0, 0, 0.7142], ["O", "2b", 0.5, 0, 0.2878], ["O", "2b", 0.5, 0, 0.7862], ["O", "4d", 0, 0.2466, 0.5372], ["O", "4e", 0.5, 0.2511, 0.4625], ["O", "8f", 0.2116, 0.1243, 0.3756], ["O", "8f", 0.2924, 0.125, 0.6226], ["O", "8f", 0.216, 0.1294, 0.8714], ["O", "8f", 0.2887, 0.1248, 0.1253]], "relaxed_in": "r²SCAN+U (U = 1.7 eV on Mn and 2.5 eV on Fe)", "starting_structure": "a calculated one from the Materials Project"}, "ground_state": {"method": "r²SCAN+U", "program": "dft", "energy_above_hull_meV_per_atom": 30, "magnetic_order": "ferrimagnetic"}, "notes_on_the_results": {"notes": ["In 10²¹ V/m², Vzz comes out as +0.65 (asymmetry 0.16) at Fe. That isn't given as a value, since it changes much with the k-points.", "By Löwdin's projections, Mn1's d orbitals hold 4.98 electrons, and dxy + dx²−y² − (dxz + dyz)/2 − dz² is −0.01, with z along the axis of Vzz; Mn2's d orbitals hold 4.98 electrons, and dxy + dx²−y² − (dxz + dyz)/2 − dz² is −0.05, with z along the axis of Vzz. These counts move charge from anions to cations, so they compare only between sites with like neighbours, and to about 0.03 electron. A positive imbalance makes Vzz more positive, but uneven p orbitals, which aren't counted, often outweigh it.", "At Sr, Ca1, Ca2, Ca3, Ca4, Ca5, O1, O2, O3, O4, O5, O6, O7, O8, O9 and O10, a coarser mesh of k-points may change the gradient by up to a quarter, or by 0.04 × 10²¹ V/m² where it is small.", "Where the asymmetry is near 1, Vzz's sign and axis say little.", "The remaining notes are on the crystal's structure and ground state.", "The crystal's relaxation moved far from the starting structure.", "The electrons with a U may settle in several states, and this is the lowest that a search found in this cell.", "The crystal comes out as a metal with its U, which suits insulators: a U favours moments, and an order of charges or orbitals that would open a gap can be missed."]}, "run_times": {"this_property": ["r²SCAN+U single point with electric field gradients, 2 runs (40 atoms, spin-polarised): 3.0 min (128 k-points) and 6.1 min (250 k-points) on 16 vCPUs (Intel Xeon).", "r²SCAN+U single point (40 atoms, 200 k-points, spin-polarised): 3.6 min on 16 vCPUs (AMD EPYC).", "Together these used 3.4 vCPU-hours."]}}